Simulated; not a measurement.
{"formula": "Sr2FeIr", "space_group": "R3m", "property": "orbital make-up of the electronic states", "method": {"name": "r²SCAN+rVV10, with Löwdin's projections of the states", "program": "our DFT code", "known_error": "In our tests on 61 crystals, our DFT code and VASP agreed within 0.05 eV on a centre and 1 point on a share nine times in ten, but another choice of orbitals often changes a share by 10 to 60% of itself, and typically moves a centre by 0.1 eV, or by 0.3 for an early metal's d and 0.7 for a metal's p."}, "notes": ["Our DFT code projects the states on free atoms' orbitals, made orthogonal by Löwdin's method, and our own script averages over energy, so counts and shares are approximate.", "A shell's centre is the mean energy of the middle 80% of its filled states, over all its element's atoms, and its marks are the means around their 10% and 90% points. Its count includes its share of the bonds, so a formally empty shell has one too.", "Energies are from the Fermi level, and states are counted down to −12 eV. A shell may have gaps between its marks, so its centre is a mean and needn't be a level. Weight in a distant band can pull a mark far out, and the centre too.", "Densities of states are of both spins, and are converged to about 5%, except beside narrow peaks and in dips. Those at the Fermi level are averaged over about 0.1 eV, so beside a steep edge they take in its tail.", "The rest of the states lies in shells that aren't named, such as most elements' outer s, or in no orbital, as between the atoms. Most metals' empty p shells aren't projected on, so their neighbours' counts and shares take in part of that weight.", "The empty d shell of Sr is projected on for the shares, and not for the counts.", "The d shell of Sr is wide enough to take in part of the neighbours' states, so its weight at the Fermi level can be too high.", "These states are calculated without spin–orbit coupling, which would split Ir 5d.", "The remaining notes are on the crystal's structure and ground state.", "r²SCAN puts the magnetic metals Cr, Fe and Co too low in energy beside many of their compounds, so one that has been made can seem unstable, most of all where that element is among its competing phases.", "r²SCAN+rVV10 can give a metal moments that are too large, or that the real one lacks, and can choose the wrong order."], "caution": "The crystal's structure or ground state is in some doubt; see the notes after the results.", "structure": {"cell": {"a": 4.193, "c": 24.615}, "sites": [["Sr", "3a", 0, 0, 0], ["Sr", "3a", 0, 0, 0.1714], ["Fe", "3a", 0, 0, 0.4186], ["Ir", "3a", 0, 0, 0.7528]], "relaxed_in": "r²SCAN+rVV10", "starting_structure": "a calculated one from the Alexandria database"}, "values": {"filled_shells": {"Fe 3d": {"electrons_per_atom": 6.7, "centre_eV": -3.02, "lower_mark_eV": -4.5, "upper_mark_eV": -0.9}, "Ir 5d": {"electrons_per_atom": 8.5, "centre_eV": -2.59, "lower_mark_eV": -4.1, "upper_mark_eV": -1.4}}, "states_at_the_fermi_level_per_eV_per_atom": 0.56, "mean_states_per_eV_per_atom_in_ranges_from_the_fermi_level": {"−1.5 to 0 eV": 0.7, "−0.3 to 0 eV": 0.54, "0 to 0.3 eV": 0.69, "0 to 1.5 eV": 0.86}, "shares_at_the_fermi_level_percent": {"Sr 4d": 38, "Fe 3d": 22, "Ir 5d": 11, "the rest": 29}, "states_at_the_fermi_level_per_eV_per_atom_of_its_element": {"Sr 4d": 0.43, "Fe 3d": 0.49, "Ir 5d": 0.25}}, "ground_state": {"method": "r²SCAN+rVV10", "program": "our DFT code", "energy_above_hull_meV_per_atom": 67, "magnetic_order": "antiferromagnetic"}, "notes_on_the_results": {"notes": ["Within 1.5 eV of the Fermi level the density of states, per eV and atom and averaged over about 0.1 eV, is highest (1.82) at the upper end of that range. Within 1.5 eV of the Fermi level it is lowest (0.51) at −0.10 eV.", "The remaining notes are on the crystal's structure and ground state.", "A non-collinear magnetic order, of which none was calculated, is likely to be lower.", "In its magnetic order, a distortion strains the crystal by up to 2.9% and shifts atoms by up to 0.10 Å, which is averaged out in the structure that is given."]}, "run_times": {"this_property": ["Our DFT code, r²SCAN+rVV10 single point with density of states, 2 runs (16 atoms, 5×5×5 k-mesh, 810-point k-mesh for the density of states, spin-polarised): 4.7 to 6.0 min each on 16 vCPUs (AMD EPYC).", "Of these, the runs added for the analysis of the shells (methods run: r²SCAN+rVV10) used 75 vCPU-minutes.", "Of these, the runs added for the analysis of the Fermi level (methods run: r²SCAN+rVV10) used 96 vCPU-minutes.", "A calculation may also rest on runs that weren't added for it."]}}